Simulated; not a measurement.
{"formula": "Ba2CuHfSe5", "space_group": "Cmc2_1", "property": "band gap", "method": {"name": "HSE06, without phonons or spin–orbit coupling", "program": "dft", "known_error": "In our tests HSE06 closed several narrow gaps, of up to 0.3 eV, and an optical one of 0.75 eV. A zero can also be false where the real crystal has a lower symmetry."}, "notes": ["The calculation keeps the crystal's symmetry, so it could miss a gap that needs orbitals or charges to order, or atoms to pair."], "structure": {"cell": {"a": 4.067, "b": 18.42, "c": 12.963}, "sites": [["Ba", "4a", 0, 0.1212, 0], ["Ba", "4a", 0, 0.1236, 0.3668], ["Cu", "4a", 0, 0.4373, 0.2625], ["Hf", "4a", 0, 0.1962, 0.6768], ["Se", "4a", 0, 0.0483, 0.6671], ["Se", "4a", 0, 0.3005, 0.0391], ["Se", "4a", 0, 0.3047, 0.3182], ["Se", "4a", 0, 0.3385, 0.6822], ["Se", "4a", 0, 0.4989, 0.422]], "relaxed_in": "r²SCAN+rVV10", "starting_structure": "a calculated one from the Alexandria database"}, "values": {"band_gap_eV": 0.0}, "ground_state": {"method": "r²SCAN+rVV10", "program": "dft", "energy_above_hull_meV_per_atom": 60, "band_gap_eV": 0.0, "band_gap_with_spin_orbit_eV": 0.0, "magnetic_order": "none"}, "run_times": {"this_property": ["HSE06 single point with band energies (18 atoms, 60 k-points, bands at 5 k-points): 65 s on 32 vCPUs (AMD EPYC).", "HSE06 single point (18 atoms, 60 k-points): 89 s on 32 vCPUs (AMD EPYC).", "Together these used 82 vCPU-minutes."]}}